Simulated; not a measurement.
{"formula": "Fe3Ga2", "space_group": "C2/m", "property": "electric field gradients and quadrupole couplings", "method": {"name": "r²SCAN", "program": "dft", "known_error": "In our tests on 74 crystals, none a known magnet or with a U, 83 quadrupole couplings lay typically 10% from the measured ones, but small ones can be far off, and in four salts with nearly degenerate d orbitals Fe's Mössbauer splittings were mostly 1.6 to 3 times too large."}, "notes": ["The gradients are for atoms at rest. Vzz is the tensor's principal value of largest size. A coupling is the size of eQVzz/h, for the isotope's tabulated quadrupole moment Q (Stone, IAEA, INDC(NDS)-0833, 2021). A site's number counts its element's sites in the structure's order.", "The gradients are those of the magnetic state, whose order, uneven filling of the orbitals or slight distortion can give a site a gradient or an asymmetry that the structure's symmetry forbids. Where it makes a site's atoms differ, the largest is given. An NQR line leaves out the hyperfine field of that order, which would split it.", "The remaining notes are on the crystal's structure and ground state.", "r²SCAN puts the magnetic metals Cr, Fe and Co too low in energy beside many of their compounds, so one that has been made can seem unstable, most of all where that element is among its competing phases.", "r²SCAN can give a metal moments that are too large, or that the real one lacks, and can choose the wrong order."], "caution": "Some of these results are doubtful; see the notes after them.", "structure": {"cell": {"a": 7.305, "b": 4.042, "c": 5.012, "beta": 121.11}, "sites": [["Fe", "2a", 0, 0, 0], ["Fe", "4i", 0.1906, 0, 0.5734], ["Ga", "4i", 0.4008, 0, 0.1982]], "relaxed_in": "r²SCAN", "starting_structure": "a calculated one from the Alexandria database"}, "values": {"sites": {"Fe1": {"Vzz_1e21_V_per_m2": -4.91, "asymmetry": 0.15}, "Fe2": {"Vzz_1e21_V_per_m2": 1.11, "asymmetry": 0.26}, "Ga": {"Vzz_1e21_V_per_m2": 4.52, "asymmetry": 0.17, "Vzz_axis": "along its bonds to Fe and Ga", "isotope": "69Ga", "quadrupole_coupling_size_MHz": 18.7, "highest_NQR_line_MHz": 9.39}}}, "ground_state": {"method": "r²SCAN", "program": "dft", "energy_above_hull_meV_per_atom": 46, "magnetic_order": "ferromagnetic"}, "notes_on_the_results": {"notes": ["By Löwdin's projections, Ga's p orbital along the axis of Vzz holds 0.81 electrons, and the two across it 0.93 each on average. These counts move charge from anions to cations, so they compare only between sites with like neighbours, and to about 0.03 electron. In our tests an imbalance of under 0.2 electron followed the gradient poorly.", "At Fe1 and Fe2, a coarser mesh of k-points may change the gradient by up to a quarter, or by 0.04 × 10²¹ V/m² where it is small.", "The remaining notes are on the crystal's structure and ground state.", "The crystal's relaxation began in space group R-3m with 5 atoms in the primitive cell, and didn't keep that symmetry.", "The search for the ground state has two passes, and its times and messages cover both. That descent is used where it ends clearly lower. The competing phases had no such descent, so a magnetic one may have a lower state too, which would raise the crystal against it.", "The filling of the orbitals can lower the symmetry, and so split sites and k-points that would be equivalent. The space group, polarity and names of k-points here are those of the structure with any slight distortion averaged out."]}, "run_times": {"this_property": ["r²SCAN single point with electric field gradients (5 atoms, 6,400 k-points, spin-polarised): 2.4 min on 16 vCPUs (Intel Xeon).", "r²SCAN single point with electric field gradients (5 atoms, 3,159 k-points, spin-polarised): 4.4 min on 4 vCPUs (Intel Xeon).", "r²SCAN single point (5 atoms, 1,440 k-points, spin-polarised): 84 s on 4 vCPUs (Intel Xeon).", "Together these used 62 vCPU-minutes."]}}